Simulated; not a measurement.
{"formula": "NpOCl", "space_group": "R-3m", "property": "band gap", "method": {"name": "HSE06, without phonons or spin–orbit coupling", "program": "dft", "known_error": "We have no test on such magnets, and in our tests on four magnetic dioxides of actinides HSE06 missed the measured gap by 0.3 eV on average."}, "notes": ["Whether the gap is direct is judged in the zone of the magnetic cell, which is twice as large as the crystal's primitive cell and folds its bands.", "Spin–orbit coupling, which is left out, splits a partly filled f shell, and may change this gap markedly.", "The remaining notes are on the crystal's structure and ground state.", "A partly filled 5f shell has several states in r²SCAN, and a calculation can end in one that is up to 0.1 eV per atom above the lowest, with another gap and another ranking of the magnetic orders.", "The ground state's moments on neptunium are the spins alone, without the orbital moments that spin–orbit coupling brings. The real moments on neptunium, and their order, may be quite different, or they may vanish.", "r²SCAN puts the filled 5f levels of neptunium too high and the empty ones too low, so the real gap may be much wider than r²SCAN's, as it was by 1.5 to 2 eV in our tests of three dioxides.", "r²SCAN+rVV10 can choose the wrong magnetic order, or give one to a crystal that really has none."], "caution": "The crystal's structure or ground state is in some doubt; see the notes after the results.", "structure": {"cell": {"a": 3.939, "c": 28.328}, "sites": [["Np", "6c", 0, 0, 0.2196], ["O", "6c", 0, 0, 0.1359], ["Cl", "6c", 0, 0, 0.3842]], "relaxed_in": "r²SCAN+rVV10", "starting_structure": "a calculated one from the Open Quantum Materials Database"}, "values": {"band_gap_eV": 2.32, "gap_type": "indirect", "least_direct_gap_eV": 2.42, "band_gap_with_spin_orbit_eV": null}, "ground_state": {"method": "r²SCAN+rVV10", "program": "dft", "energy_above_hull_meV_per_atom": 100, "band_gap_eV": 1.04, "band_gap_with_spin_orbit_eV": 0.89, "magnetic_order": "antiferromagnetic"}, "notes_on_the_results": {"notes": ["HSE06 with spin–orbit coupling isn't set up here for magnets. The change that the coupling makes in r²SCAN+rVV10 would leave a gap of 2.17 eV, but what it does to this partly filled shell there needn't hold in HSE06.", "The remaining notes are on the crystal's structure and ground state.", "The crystal lies 100 meV per atom above another structure of this formula, one built by analogy with a form of PuOCl, in space group P4/nmm.", "In its magnetic order, a distortion strains the crystal by up to 0.6% and shifts atoms by up to 0.04 Å, which is averaged out in the structure that is given."]}, "run_times": {"this_property": ["HSE06 single point with band energies, 2 runs (12 atoms, 36 k-points, bands at 7 k-points, spin-polarised): 6.7 to 8.7 min each on 16 vCPUs (Intel Xeon).", "PBEsol+U single point, 2 runs (12 atoms, 15 k-points, spin-polarised): 26 to 45 s each on 4 vCPUs (Intel Xeon).", "PBEsol+U search for the lowest filling of the orbitals (12 atoms, 15 k-points, spin-polarised, light settings): 39 s on 4 vCPUs (Intel Xeon).", "Together these used 4.2 vCPU-hours."]}}